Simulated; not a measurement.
{"material": "A free film of monoclinic (P2₁/c) ZrO2 with (110) faces, 8 layers of cations thick, at its crystal's own lattice, with 1 × (HF taken up) on each face of the cell", "series": ["A free film of monoclinic (P2₁/c) ZrO2 with (110) faces, 8 layers of cations thick, at its crystal's own lattice, with both faces ended alike. What changes is the ending.", "A free film of a compound in the phase monoclinic (P2₁/c) with (110) faces, 8 layers of cations thick, at its crystal's own lattice, with 1 × (HF taken up) on each face of the cell. What changes is the compound.", "A free film of ZrO2 with faces that come from the fluorite cube's {110}, 8 layers of cations thick, at its crystal's own lattice, with 1 × (HF taken up) on each face of the cell. What changes is the phase and its face.", "A free film of monoclinic (P2₁/c) ZrO2 with (110) faces, 8 layers of cations thick, at its crystal's own lattice, with n × (HF taken up) on each face of the cell. What changes is the number n."], "method": "Plane-wave PAW DFT in VASP 6.6.1, with static nuclei and a 600 eV cutoff, on a neutral periodic film of Zr16O32F2H2 with 14 Å of vacuum and a dipole correction. It was cut from the crystal's r²SCAN+rVV10 structure (indexed on a cell of 5.130, 5.234 and 5.291 Å at 90.0°, 99.1° and 90.0°), with a face of 5.291 × 7.328 Å at 96.4°. Energies are on a 2×1 k-mesh that is shifted off Γ. Levels are on a 2×2 one with Γ, which can miss a band's edge, and so are HSE06's energies, as differences from r²SCAN+rVV10's. One-shot HSE06 is HSE06's energy and levels on r²SCAN+rVV10's orbitals, without self-consistency. There is no vibrational energy, substrate or electrode. The learned potential PET-MAD, with an electrostatic term of ours, relaxed 423 arrangements of a face on 1 cut of the crystal, with the inside held, and then 39 whole films. With its steps, r²SCAN+rVV10 relaxed 2 structures, and this is the lowest that keeps the phase. The others ended +0.20 eV from it. No larger cell was searched, and no other phase unless the film fell into it. Every atom was free, with no symmetry. The other functionals' values are single points on that structure and on its crystal's. By our own marks, a film keeps its phase if at most a twentieth of its middle layers' bonds break, as few are new, and as vectors they lie within 0.42 Å of the crystal's on average. A bond that moves by over 1.2 Å counts as broken.", "known_errors": ["We have no measured energy for this sort of ending.", "The crystals' ionisation energies in HSE06, one-shot or self-consistent, against 9 from photoemission on oxides and GaN: 7% off on average (our mark is 10%), and 3 are too large in size; the changes between them are 71% off (mark 50%), and 24 of 27 go the right way. This missed our marks.", "A search with twice the effort, from another seed, found a lower form, by over 0.02 J/m², in 3 of 34 films with an ending or moved ions that keep their phase. The largest gain was 0.09 J/m², or 8% of their mean surface energy.", "The records give the forms so found, but a film with no such start may have missed as much.", "With hydrogen on the faces, the levels depend on which of several nearly tied arrangements is lowest. In 33 of our first 94 watered films with several forms, those within 0.1 eV of each other differed by over 0.5 eV in the vacuum's step, and by up to 1.9 eV, or 30% of an ionisation energy.", "In PBEsol, Quantum ESPRESSO's energies for each area differ from VASP's by 1.1% on average, in 82 of our bare films.", "On average over the 319 of our bare ZrO2 films that had both, one-shot HSE06 differs from self-consistent HSE06 by 0.2% in the energy for each area, +0.05 eV (+0.6%) in the ionisation energy and +0.12 eV (+2.4%) in the gap."], "thickness_at_the_crystal's_density_nm": 1.46, "r²SCAN+rVV10_phase": "Of the 78 bonds that its middle has as cut, it has broken 0, and it has made 0 new. As vectors they lie 0.07 Å from the crystal's. The coordination there is 6.7. So it keeps its phase.", "energies": {"about": "The film's energy over that of its crystal and the gases, for the area of its two faces, so it's their mean. The cell takes up 2 HF, as free molecules at 0 K.", "surface_energy_J_per_m2": {"r²SCAN+rVV10": 0.685, "r²SCAN": 0.499, "PBEsol": 0.454, "LDA": 0.543, "one-shot HSE06": 0.421, "spread_as_percent_of_the_main_value": 39}, "the_compound's_usual_phase": "monoclinic (P2₁/c)", "the_film's_energy_over_that_phase's_crystal_and_the_gases_meV_per_cation": {"r²SCAN+rVV10": 206.0, "r²SCAN": 150.0, "PBEsol": 136.4, "LDA": 163.3, "one-shot HSE06": 126.5}, "coverage": "2.59 × (HF taken up) per nm²", "energy_of_the_change_from_the_bare_film_eV": {"for": "each (HF taken up)", "r²SCAN+rVV10": -2.469, "r²SCAN": -2.388, "PBEsol": -2.211, "LDA": -2.454, "one-shot HSE06": -2.289, "methods_agree_on_the_sign": "yes"}}, "r²SCAN+rVV10_stress": {"about": "The film's stress beyond its crystal's, as the mean of its two faces. It's positive where a face would shrink, and x is along the cell's first axis.", "surface_stress_N_per_m": {"xx": -1.45, "yy": 0.56, "xy": 0.09}}, "levels_eV": {"the_top's_vacuum_over_the_bottom's": {"r²SCAN+rVV10": 0.0, "r²SCAN": 0.0, "PBEsol": 0.0, "LDA": 0.0}, "about_the_edges": "Against the vacuum beside each face. The film's own edges are its last filled and first empty levels, wherever in the film they lie. The crystal's edges are those of the bulk, placed by the mean potential at the middle layers' cations, so they leave out surface states and confinement.", "the_film's_own_edges": {"r²SCAN+rVV10": {"top": {"ionisation_energy": 7.63, "electron_affinity": 3.36}, "bottom": {"ionisation_energy": 7.63, "electron_affinity": 3.37}, "gap": 4.27}, "one-shot HSE06": {"top": {"ionisation_energy": 8.39, "electron_affinity": 2.92}, "bottom": {"ionisation_energy": 8.39, "electron_affinity": 2.92}, "gap": 5.47}}, "the_crystal's_edges": {"r²SCAN+rVV10": {"top": {"ionisation_energy": 7.65, "electron_affinity": 3.5}, "bottom": {"ionisation_energy": 7.65, "electron_affinity": 3.51}, "gap": 4.15}, "one-shot HSE06": {"top": {"ionisation_energy": 8.38, "electron_affinity": 3.07}, "bottom": {"ionisation_energy": 8.38, "electron_affinity": 3.07}, "gap": 5.31}}, "change_in_the_crystal's_ionisation_energy_from_the_bare_film_as_the_faces'_mean": {"r²SCAN+rVV10": 1.57, "one-shot HSE06": 1.57, "methods_agree_on_the_sign": "yes"}}, "r²SCAN+rVV10_structure": {"about": "Coordinations are Hoppe's effective ones, with their weighted bond lengths. An anion's charge is Bader's, with its hydrogens'. A face's anions are those down to 1.2 Å under its outer layer of cations.", "space_group_within_0.05_A": "P-1", "its_cut_leaves_two_like_faces": true, "the_crystal": {"coordination": 6.7, "bond_A": 2.143, "bader_charge_e": 2.67, "anions": ["4 O on 3 cations at 2.10 Å, -1.31 e", "4 O on 4 cations at 2.21 Å, -1.36 e"]}, "layers_of_cations_from_the_top": {"coordination": [5.8, 6.8, 6.7, 6.7, 6.7, 6.7, 6.8, 5.8], "bond_A": [2.088, 2.147, 2.136, 2.142, 2.142, 2.136, 2.147, 2.088], "bader_charge_e": [2.66, 2.68, 2.67, 2.67, 2.67, 2.67, 2.68, 2.66]}, "spacings_between_them_A": [1.405, 2.19, 1.488, 2.149, 1.488, 2.191, 1.405], "their_changes_from_the_crystal's_percent": [-7.5, 3.3, -2.1, 1.4, -2.1, 3.3, -7.5], "each_face's_anions_and_any_foreign_ones_inside": {"top": ["1 F on 1 cation at 1.94 Å, -0.73 e", "4 O on 3 cations at 2.10 Å, -1.30 e", "1 OH on 2 cations at 2.17 Å, -0.69 e"], "bottom": ["1 F on 1 cation at 1.94 Å, -0.73 e", "4 O on 3 cations at 2.10 Å, -1.30 e", "1 OH on 2 cations at 2.17 Å, -0.69 e"]}, "cell_A": [[5.291, 0.0, 0.0], [-0.814, 7.283, 0.0], [0.0, 0.0, 30.4]], "fractional_positions": {"F": "0.1112 0.2227 0.7691; 0.9262 0.5828 0.2309", "H": "0.5742 0.9698 0.7401; 0.4652 0.8353 0.2599", "O": "0.3653 0.5232 0.7132; 0.5166 0.9105 0.7132; 0.8888 0.5365 0.7122; 0.0301 0.0025 0.6955; 0.7391 0.2437 0.6713; 0.2623 0.3206 0.6478; 0.8976 0.7303 0.6427; 0.3998 0.7431 0.6426; 0.4756 0.0365 0.5966; 0.9734 0.0457 0.5959; 0.6163 0.4375 0.5926; 0.1319 0.5279 0.5711; 0.8266 0.7646 0.5485; 0.3399 0.8556 0.5275; 0.9833 0.2452 0.5249; 0.4850 0.2534 0.5226; 0.5539 0.5523 0.4773; 0.0556 0.5606 0.4750; 0.6990 0.9501 0.4724; 0.2123 0.0412 0.4515; 0.9070 0.2778 0.4289; 0.4227 0.3682 0.4074; 0.0655 0.7601 0.4041; 0.5633 0.7692 0.4034; 0.6390 0.0626 0.3574; 0.1412 0.0754 0.3573; 0.7765 0.4851 0.3521; 0.2996 0.5620 0.3286; 0.0087 0.8032 0.3045; 0.1498 0.2692 0.2878; 0.5222 0.8950 0.2868; 0.6732 0.2824 0.2868", "Zr": "0.0784 0.2984 0.7083; 0.1595 0.7472 0.6968; 0.6102 0.4972 0.6611; 0.7112 0.9756 0.6515; 0.1686 0.8023 0.5866; 0.2581 0.2761 0.5819; 0.7040 0.0178 0.5382; 0.7868 0.4890 0.5325; 0.2521 0.3168 0.4675; 0.3349 0.7880 0.4618; 0.7808 0.5297 0.4181; 0.8703 0.0035 0.4134; 0.3276 0.8301 0.3484; 0.4285 0.3085 0.3389; 0.8792 0.0584 0.3032; 0.9602 0.5073 0.2917"}}, "run_times": ["a crystal's r²SCAN+rVV10 relaxation in VASP, with steps from PET-MAD (12 atoms): 274 s on 16 vCPUs (AMD EPYC).", "a search of the faces with the learned potential PET-MAD, 5 runs (48 to 52 atoms): 105 to 328 s each on 16 vCPUs (AMD EPYC, Intel Xeon).", "a film's r²SCAN+rVV10 relaxation in VASP, with steps from PET-MAD, 3 runs (48 to 52 atoms): 593 to 766 s each on 16 vCPUs (AMD EPYC).", "relaxations with the learned potential PET-MAD, 2 runs (48 to 52 atoms): 30 to 31 s each on 8 vCPUs (AMD EPYC, Intel Xeon).", "a film's single points in VASP, in r²SCAN+rVV10, r²SCAN, PBEsol and the LDA, with Bader's charges by critic2, 2 runs (48 to 52 atoms): 703 to 1,426 s each on 16 vCPUs (AMD EPYC).", "a film's one-shot HSE06 single point in VASP, after one in r²SCAN+rVV10, 2 runs (48 to 52 atoms): 578 to 1,109 s each on 16 vCPUs (AMD EPYC, Intel Xeon).", "a crystal's single points in VASP, in r²SCAN+rVV10, r²SCAN, PBEsol and the LDA, with Bader's charges by critic2 (12 atoms): 163 s on 8 vCPUs (Intel Xeon).", "a crystal's one-shot HSE06 single point in VASP, after one in r²SCAN+rVV10, 2 runs (12 atoms): 160 to 197 s each on 8 vCPUs (AMD EPYC, Intel Xeon).", "a crystal's single points in VASP, in r²SCAN+rVV10, r²SCAN, PBEsol and the LDA, with Bader's charges by critic2 (12 atoms): 179 s on 16 vCPUs (AMD EPYC).", "a film's HSE06 single point in VASP, after one in r²SCAN+rVV10 (48 atoms): 4,874 s on 32 vCPUs (AMD EPYC).", "a crystal's HSE06 single point in VASP, after one in r²SCAN+rVV10 (12 atoms): 1,028 s on 32 vCPUs (AMD EPYC).", "a molecule's r²SCAN+rVV10 relaxation in VASP, and its single points in the other functionals (2 atoms): 496 s on 16 vCPUs (AMD EPYC)."]}